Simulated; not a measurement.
{"formula": "BN", "space_group": "F-43m", "property": "relaxed structure and ground state", "method": {"name": "r²SCAN", "program": "VASP 6.6.1", "in_general": "The crystal is relaxed with density functional theory in VASP, a plane-wave PAW code, using r²SCAN, a meta-GGA functional, with spin. DFT starts from a learned potential's guess (PET-MAD or PET-OMat) where that lies near the starting structure, and from the starting structure too where the guess goes far. A few collinear magnetic orders are tried wherever a moment survives, and the relaxation keeps the starting symmetry unless such an order lowers it. All this is at 0 K, for perfectly ordered crystals, without zero-point energy, spin–orbit coupling, a Hubbard U or long-range dispersion forces. VASP gives the energies, forces and stresses, and our own optimiser moves the atoms and the cell, with the stress corrected for the finite cutoff."}, "structure": {"cell": {"a": 3.61}, "sites": [["B", "4a", 0, 0, 0], ["N", "4c", 0.25, 0.25, 0.25]], "relaxed_in": "r²SCAN", "starting_structure": "a measured one from the Crystallography Open Database", "before_relaxation": {"space_group": "F-43m", "cell": {"a": 3.615}, "sites": [["B", "4a", 0, 0, 0], ["N", "4c", 0.25, 0.25, 0.25]]}}, "values": {"volume_Å3_per_atom": 5.88, "density_g_per_cm3": 3.5, "formation_energy_eV_per_atom": -1.305, "cohesive_energy_eV_per_atom": 6.77, "band_gap_eV": 4.98, "least_direct_gap_eV": 9.54, "magnetic_order": "none"}, "measured": ["Measured at an unlisted temperature: a = 3.615 Å (Wyckoff, Crystal Structures, volume 1, 1963; COD 9008834). That crystal was made under high pressure. The relaxed volume is 0.4% smaller."], "notes_on_the_results": {"notes": ["Relaxed BN: space group F-43m, 2 atoms in the primitive cell, 5.88 Å³ per atom, 3.50 g/cm³", "Neighbours: B has 4 N at 1.56 Å. N has 4 B at 1.56 Å.", "Formation energy: −1.305 eV per atom, from α-rhombohedral B (space group R-3m) and N₂ molecules.", "Magnetism: no moments survive from a start with parallel spins.", "Band gap (r²SCAN): 4.98 eV, indirect, from Γ to X. The least direct gap is 9.54 eV, at Γ."]}, "run_times": {"this_calculation": ["VASP, r²SCAN single point, 2 runs (2 atoms): 7 s (7×7×7 k-mesh, spin-polarised, light settings) and 8 s (12×12×12 k-mesh) on 4 vCPUs (AMD EPYC).", "The learned potential PET-OMat, finite-difference Hessian to precondition DFT's relaxation (2 atoms): 6 s on 4 vCPUs (AMD EPYC).", "VASP, r²SCAN relaxation (2 atoms, 7×7×7 k-mesh, 2 steps): 10 s on 4 vCPUs (AMD EPYC).", "VASP, r²SCAN single point with band energies (2 atoms, 9×9×9 k-mesh, bands at 150 k-points): 15 s on 4 vCPUs (AMD EPYC).", "Together these used 3.1 vCPU-minutes."]}}